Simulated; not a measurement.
{"formula": "Au", "space_group": "Fm-3m", "property": "optical response and colour of a metal", "method": {"name": "r²SCAN", "program": "dft", "known_error": "In our tests on 21 metals, its reflectance near 633 nm missed the measured one by 4 percentage points in the median, but by 19 to 28 in copper, TiN and AuAl₂, and in an earlier test by 38 in VN."}, "notes": ["The spectrum is that of independent particles, without local fields or spin–orbit coupling. The free electrons' damping isn't calculated, but taken as 0.1 eV. The transitions between bands are smeared by 0.1 eV, and their lifetimes, which would smooth peaks and dips, are left out.", "A reflectance is a flat surface's at normal incidence, and the colour is that of its mirror reflection in daylight. They and ε are means over polarisations. The film is free-standing and has that mean ε, and the sunlight is AM1.5G. The sphere is far smaller than the wavelength, and a value for a range is a mean over photon energy. The dip is the lowest clear local minimum from 390 to 750 nm, and its place is only rough.", "r²SCAN puts the filled d bands of Au too high, so any transitions from them begin too low, in a true metal by some tenths of an eV.", "The lowest plasmon is taken as the first energy at which ε₁ rises through zero with an ε₂ under 2, or under 5 if that zero is sharp. The strongest peak of energy loss can lie far higher. Over 8 eV ε₁ often grazes zero, so the plasmon can be many eV wide, and another zero could have counted. Its energy hasn't been tested against measurement."], "values": {"unscreened_plasma_energy_of_free_electrons_eV": 9.13, "lowest_plasmon_eV": 22.71, "interband_onset_eV": 2.05, "reflectance_percent": {"450 nm": 42, "550 nm": 46, "633 nm": 92, "650 nm": 94}, "permittivity_at_633_nm": {"ε1": -9.7, "ε2": 1.3}, "dip_in_reflectance": {"wavelength_nm": 420, "reflectance_percent": 40}, "interband_ε2": {"0.5 eV": 0.0, "0.75 eV": 0.0, "1 eV": 0.0, "1.25 eV": 0.0, "1.5 eV": 0.0, "2 eV": 0.46, "3 eV": 7.8, "5 eV": 4.3}, "plasmonic_quality_−ε1/ε2_at_633_nm": 7.3, "colour_CIELAB": {"L*": 80, "a*": 22, "b*": 15, "C*": 27}, "sunlight_absorbed_by_an_opaque_piece_percent": 20, "daylight_through_a_10_nm_film_percent": 59, "absorption_of_a_small_sphere_in_water_um2_per_um3": {"400 to 700 nm": 33, "700 to 1350 nm": 0.59}, "mean_interband_ε2_from_800_to_2500_nm": 0.0}, "measured": ["The measured plasma energy is 9.03 eV, by Drude fit to optical constants (assessed by Ordal et al., Applied Optics, 1985).", "Measured: plasma energy 8.9 eV (Drude fit with constant interband permittivity).", "Measured: plasma energy 9 eV (approximate, Drude plasma energy).", "Measured: plasma energy 9.03 eV."], "structure": {"cell": {"a": 4.124}, "sites": [["Au", "4a", 0, 0, 0]], "relaxed_in": "r²SCAN", "starting_structure": "a measured one from the Crystallography Open Database"}, "ground_state": {"method": "r²SCAN", "program": "dft", "energy_above_hull_meV_per_atom": 0, "magnetic_order": "none"}, "notes_on_the_results": {"notes": ["The DFT code found the electrons' ground state again for the spectrum, with its own PAW datasets, at the structure that an earlier build had relaxed. The spectrum's ε₁ includes, at each photon energy, the part from the empty bands above those that are summed, and from the atoms' cores where their datasets allow that.", "The mean ε₁ first rises through zero at 5.02 eV, but with an ε₂ of 4.4 that is too damped to count as a plasmon. With such a loss a zero counts only if its width is under a fifth of its energy, and this one's is more than that energy. The lowest zero that is sharp, or has little loss, is the plasmon at 22.71 eV.", "Up to 8 eV, the mean ε₂ of the transitions between bands has a local peak of 8.6 at 3.2 eV. It first reaches 1 at 2.05 eV. A clear window, in which it stays under 1 just above the plasmon, is looked for only where the plasmon lies under 5 eV.", "Between 0.5 and 5 eV, a small sphere of it in water absorbs with its most prominent peak at 2.13 eV, where its cross-section for each volume is 67 μm² per μm³ and ε is −4.5 + 3.1i. The sphere's plasmon needs ε₁ near −3.5 and a small ε₂.", "ε₁ only grazes zero at the plasmon of 22.71 eV, so a small change in ε₁ would remove that crossing. From 22.39 eV, where it turns negative, up to the plasmon, it stays within 0.04 of zero. At energies just above the plasmon it stays under 0.04, and it turns negative again at 22.97 eV. Its widest positive stretch after that is from 23.39 eV to the spectrum's end, at 24.00 eV."]}, "run_times": {"this_property": ["r²SCAN single point with independent-particle optics (1 atom, 15×15×15 k-mesh, 7 empty bands, k·p interpolation between the k-points): 18 s on 16 vCPUs (Intel Xeon)."]}}